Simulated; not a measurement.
{"formula": "MnFe4", "space_group": "I4/m", "property": "magnetic ground state among collinear orders", "method": {"name": "r²SCAN", "program": "dft", "known_error": "On metals of V to Ni other than oxides and halides in our tests, it told rightly whether a magnet has a net moment or is an antiferromagnet in 82 of 96, made strong magnets' net moments 14% too large on average, and gave moments to 13 of 22 that have no magnetic order. Its competing phases and elements may have used any of our builds. Put on one zero, their energies agreed within 0.13 meV per atom in nine of ten, but about one magnetic run in fifty ended in another state."}, "notes": ["The moments are spins alone, and a site's is that within a sphere whose radius is about 0.4 of its atom's shortest bond.", "Moments that are too large can reverse the polarisation's sign, as they do in iron.", "r²SCAN puts the magnetic metals Cr, Fe and Co too low in energy beside many of their compounds, so one that has been made can seem unstable, most of all where that element is among its competing phases.", "In our tests r²SCAN made most magnetic metals' net moments too large, a few by over half. A weak moment can be several times too large, and even a large one may not be real."], "caution": "Some of these results are doubtful; see the notes after them.", "structure": {"cell": {"a": 6.538, "c": 2.895}, "sites": [["Mn", "2a", 0, 0, 0], ["Fe", "8h", 0.1893, 0.3891, 0]], "relaxed_in": "r²SCAN", "starting_structure": "a calculated one from the Alexandria database"}, "values": {"magnetic_order": "ferromagnetic", "kind_of_order_is_decided_in_this_method": true, "net_moment_μB_per_formula_unit": 14.26, "magnetisation_T": 2.69, "site_moments_μB": {"Mn": 3.51, "Fe": 2.83}, "spin_polarisation_at_fermi_level_percent": -63, "list_of_orders": [{"order": "parallel spins", "energy_meV_per_magnetic_atom": 0}, {"order": "Fe opposed to Mn (spins opposed in none of the Fe–Fe pairs at 2.46 Å, none at 2.49 Å and all of the Fe–Mn pairs at 2.60 Å)", "energy_meV_per_magnetic_atom": 23}, {"order": "spins opposed in half of the Fe–Fe pairs at 2.46 Å, none at 2.49 Å and half of the Fe–Mn pairs at 2.60 Å", "energy_meV_per_magnetic_atom": 67}, {"order": "spins opposed in all of the Fe–Fe pairs at 2.46 Å, none at 2.49 Å and half of the Fe–Mn pairs at 2.60 Å", "energy_meV_per_magnetic_atom": 135}]}, "ground_state": {"method": "r²SCAN", "program": "dft", "energy_above_hull_meV_per_atom": 84}, "notes_on_the_results": {"notes": ["By their coarse meshes of k-points, the list's energies can be several meV off.", "The polarisation is averaged over about 0.1 eV, and is negative since it favours the minority spin.", "The crystal's relaxation moved far from the starting structure.", "This is the lowest state found from 11 collinear starts. The list's distances and energies, per Mn or Fe atom, are from rougher runs with fewer k-points, on the structure relaxed from parallel spins. With the two compared states relaxed and with the full k-points, the best other state lies 8.2 meV per Mn or Fe atom higher. The list leaves out further states, from +107 up.", "The best other state, which lay at +23 meV per Mn or Fe atom in the rougher runs, has relaxed into a structure that differs from the ground state's by a strain of up to 6.3% and shifts of up to 0.05 Å. A start with parallel spins that is relaxed from there reaches no clearly lower form."]}}